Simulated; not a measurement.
{"formula": "Mg5ZnN4", "space_group": "Pmmn", "property": "spin–orbit splittings at the band edges", "method": {"name": "r²SCAN with spin–orbit coupling", "program": "dft", "known_error": "In our tests on 11 semiconductors with no atom heavier than tellurium, r²SCAN's split-off energies were typically 5% under the measured ones (in Carrier and Wei, arXiv:cond-mat/0403409), while its gaps are usually too narrow, and its spin splittings have had only one test against measurement (Sakano et al., arXiv:1205.3005)."}, "notes": ["The bands, and so the gap, were made self-consistent with spin–orbit coupling, with no atom moved.", "The crystal has an inversion, which with time reversal keeps every level twofold, so no band's spins are split.", "Coordinates of k are in the reciprocal axes of the conventional cell.", "The remaining notes are on the crystal's structure and ground state.", "The gap in r²SCAN is typically 20 to 30% too narrow, by our tests."], "structure": {"origin_choice": 2, "cell": {"a": 6.704, "b": 7.053, "c": 5.134}, "sites": [["Mg", "2a", 0.25, 0.25, 0.2218], ["Mg", "8g", 0.0025, 0.0497, 0.7488], ["Zn", "2b", 0.25, 0.75, 0.7751], ["N", "4e", 0.25, 0.0013, 0.0022], ["N", "4f", 0.0007, 0.25, 0.4514]], "relaxed_in": "r²SCAN", "starting_structure": "a calculated one from the Alexandria database"}, "values": {"r²SCAN_gap_without_the_coupling_eV": 1.42, "r²SCAN_gap_with_the_coupling_eV": 1.42, "valence_top_at": "zone-boundary point k = (0, 0, 0.5)", "conduction_bottom_at": "Γ", "valence_spin_splitting_meV": 0, "valence_spin_splitting_coefficient_α_eV_Å": 0, "conduction_spin_splitting_meV": 0, "conduction_spin_splitting_coefficient_α_eV_Å": 0}, "ground_state": {"method": "r²SCAN", "program": "dft", "energy_above_hull_meV_per_atom": 98, "magnetic_order": "none"}, "notes_on_the_results": {"notes": ["Without the coupling, neither edge is a threefold level that lies clear of the other bands, so no split-off energy is given."]}, "run_times": {"this_property": ["r²SCAN+SOC single point with band energies (20 atoms, 48 k-points, with a search for the band edges over many further k-points): 10 s on 16 vCPUs (AMD EPYC)."]}}